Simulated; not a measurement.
{"formula": "Ba2PtGe", "space_group": "Amm2", "property": "relaxed structure and formation energy", "method": {"name": "r²SCAN", "program": "our DFT code", "known_error": "On alloys and other crystals with few anions or none in our tests, it missed measured formation enthalpies by 0.05 eV per atom and volumes by 1.5% on average. Its competing phases and elements may have used any of our builds. Put on one zero, their energies agreed within 0.13 meV per atom in nine of ten, but about one magnetic run in fifty ended in another state."}, "notes": ["A learned potential took the relaxation's first steps, and DFT finished it. No distortion of lower symmetry was looked for, except any that an order of spins or orbitals brings, so the crystal may be unstable against one.", "The values with spin–orbit coupling rest on a further run, with no atom moved. All the others leave it out. In our tests on six compounds, our DFT code and VASP differed by 0.01 eV per atom on average in the coupling's effect on the formation energy.", "The hull is built from a list of measured and predicted phases of these elements, in the same method. Most of those were relaxed by a learned potential and then loosely by DFT, which in a few left the potential's cell as it was.", "In our tests the cohesive energies of 22 transition metals missed by 0.4 eV per atom on average, and a compound carries its elements' errors in proportion.", "The states at the Fermi level are averaged over about 0.1 eV.", "A label such as Ba1 counts that element's sites, in the structure's order.", "The formation energy is relative to bcc Ba, fcc Pt and diamond Ge.", "Our list of phases has no other structure of this formula, so none was compared."], "structure": {"cell": {"a": 4.64, "b": 5.045, "c": 10.918}, "sites": [["Ba", "2a", 0, 0, 0], ["Ba", "2b", 0.5, 0, 0.2962], ["Pt", "2a", 0, 0, 0.6957], ["Ge", "2b", 0.5, 0, 0.6082]], "relaxed_in": "r²SCAN", "before_relaxation": {"source": "a calculated one from the Alexandria database", "space_group": "Amm2", "cell": {"a": 4.636, "b": 5.077, "c": 11.133}, "sites": [["Ba", "2a", 0, 0, 0], ["Ba", "2b", 0.5, 0, 0.2943], ["Pt", "2a", 0, 0, 0.6957], ["Ge", "2b", 0.5, 0, 0.605]]}}, "values": {"formation_energy_eV_per_atom": -0.791, "energy_above_hull_meV_per_atom": 60, "cohesive_energy_eV_per_atom": 4.2, "band_gap_eV": 0.0, "states_at_fermi_level_per_eV_per_atom": 0.42, "unenhanced_sommerfeld_coefficient_mJ_per_K2_per_mol_of_atoms": 0.98, "density_g_per_cm3": 7.05, "volume_Å3_per_atom": 31.95, "magnetic_order": "none", "formation_energy_with_spin_orbit_eV_per_atom": -0.772, "band_gap_with_spin_orbit_eV": 0.0, "states_at_fermi_level_with_spin_orbit_per_eV_per_atom": 0.42, "dimensions_of_bonding": 3, "is_polar": true, "nearest_neighbours_Å": {"Pt–Ge": 2.51, "Ba–Ge": 3.25, "Ba–Pt": 3.31}, "neighbours": {"Ba1": "3 Pt (2 at 3.31 and 1 at 3.32 Å), 4 Ge at 3.63 Å and 6 Ba (2 at 3.98 and 4 at 4.09 Å)", "Ba2": "3 Ge (2 at 3.25 and 1 at 3.41 Å), 4 Pt at 3.60 Å and 6 Ba (2 at 3.98 and 4 at 4.09 Å)", "Pt": "2 Ge at 2.51 Å (135° apart) and 7 Ba (2 at 3.31, 1 at 3.32 and 4 at 3.60 Å)", "Ge": "2 Pt at 2.51 Å (135° apart) and 7 Ba (2 at 3.25, 1 at 3.41 and 4 at 3.63 Å)"}, "lowest_mixture_of_other_formulas": [{"formula": "BaPtGe", "space_group": "P2_13", "share_of_atoms": 0.5, "formation_energy_eV_per_atom": -1.021, "structure_is_from": "the Materials Project"}, {"formula": "Ba2Ge", "space_group": "Pnma", "share_of_atoms": 0.25, "formation_energy_eV_per_atom": -0.64, "structure_is_from": "the Materials Project"}, {"formula": "Ba2Pt", "space_group": "R-3m", "share_of_atoms": 0.25, "formation_energy_eV_per_atom": -0.723, "structure_is_from": "Alexandria"}], "energy_above_that_mixture_meV_per_atom": 60}, "notes_on_the_results": {"notes": ["No moments survive from a start with parallel spins."]}, "run_times": {"relaxation_and_ground_state": ["The learned potential PET-MAD, first guess at the structure, which DFT may not use (4 atoms): 8 s on 4 vCPUs (AMD EPYC).", "Our DFT code, r²SCAN single point, 3 runs (4 atoms): from 12 s (96 k-points, spin-polarised) to 30 s (256 k-points, spin-polarised, light settings) on 4 vCPUs (Intel Xeon), summing to 57 s.", "Our DFT code, r²SCAN relaxation (4 atoms, 336 k-points, 5 steps): 28 s on 4 vCPUs (Intel Xeon).", "Our DFT code, r²SCAN relaxation (4 atoms, 1,760 k-points, 5 steps): 42 s on 16 vCPUs (Intel Xeon).", "Our DFT code, r²SCAN single point with band energies (4 atoms, 360 k-points, bands at 284 k-points): 38 s on 4 vCPUs (Intel Xeon).", "Our DFT code, r²SCAN single point with density of states (4 atoms, 1,296 k-points): 76 s on 4 vCPUs (Intel Xeon).", "Our DFT code, r²SCAN+SOC single point with density of states (4 atoms, 1,296 k-points): 42 s on 16 vCPUs (Intel Xeon).", "Together these used 36 vCPU-minutes."]}}